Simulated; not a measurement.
{"formula": "Nb2B3", "space_group": "Cmcm", "property": "orbital make-up of the electronic states", "method": {"name": "r²SCAN, with Löwdin's projections of the states", "program": "our DFT code", "known_error": "In our tests on 61 crystals, our DFT code and VASP agreed within 0.05 eV on a centre and 1 point on a share nine times in ten, but another choice of orbitals often changes a share by 10 to 60% of itself, and typically moves a centre by 0.1 eV, or by 0.3 for an early metal's d and 0.7 for a metal's p."}, "notes": ["Our DFT code projects the states on free atoms' orbitals, made orthogonal by Löwdin's method, and our own script averages over energy, so counts and shares are approximate.", "A shell's centre is the mean energy of the middle 80% of its filled states, over all its element's atoms, and its marks are the means around their 10% and 90% points. Its count includes its share of the bonds, so a formally empty shell has one too.", "Energies are from the Fermi level, and states are counted down to −17 eV. A shell may have gaps between its marks, so its centre is a mean and needn't be a level. Weight in a distant band can pull a mark far out, and the centre too.", "Densities of states are of both spins, and are converged to about 5%, except beside narrow peaks and in dips. Those at the Fermi level are averaged over about 0.1 eV, so beside a steep edge they take in its tail.", "The rest of the states lies in shells that aren't named, such as most elements' outer s, or in no orbital, as between the atoms. Most metals' empty p shells aren't projected on, so their neighbours' counts and shares take in part of that weight."], "values": {"filled_shells": {"Nb 4d": {"electrons_per_atom": 4.1, "centre_eV": -3.83, "lower_mark_eV": -8.7, "upper_mark_eV": -0.9}, "B 2p": {"electrons_per_atom": 2.5, "centre_eV": -5.51, "lower_mark_eV": -10.0, "upper_mark_eV": -2.8}}, "states_at_the_fermi_level_per_eV_per_atom": 0.27, "mean_states_per_eV_per_atom_in_ranges_from_the_fermi_level": {"−1.5 to 0 eV": 0.19, "−0.3 to 0 eV": 0.28, "0 to 0.3 eV": 0.27, "0 to 1.5 eV": 0.36}, "shares_at_the_fermi_level_percent": {"Nb 4d": 81, "B 2p": 16, "the rest": 3}, "states_at_the_fermi_level_per_eV_per_atom_of_its_element": {"Nb 4d": 0.54, "B 2p": 0.072}}, "structure": {"cell": {"a": 3.308, "b": 19.487, "c": 3.128}, "sites": [["Nb", "4c", 0, 0.0689, 0.25], ["Nb", "4c", 0, 0.7975, 0.25], ["B", "4c", 0, 0.3844, 0.25], ["B", "4c", 0, 0.477, 0.25], ["B", "4c", 0, 0.6652, 0.25]], "relaxed_in": "r²SCAN", "starting_structure": "a calculated one from the Materials Project"}, "ground_state": {"method": "r²SCAN", "program": "our DFT code", "energy_above_hull_meV_per_atom": 0, "magnetic_order": "none"}, "notes_on_the_results": {"notes": ["Within 1.5 eV of the Fermi level the density of states, per eV and atom and averaged over about 0.1 eV, is highest (0.51) at +1.45 eV. Within 1.5 eV of the Fermi level it is lowest (0.10) at −1.05 eV."]}, "run_times": {"this_property": ["Our DFT code, r²SCAN single point with density of states (10 atoms, 11×11×11 k-mesh, 8,400-point k-mesh for the density of states): 70 s on 16 vCPUs (Intel Xeon)."]}}